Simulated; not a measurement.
{"property": "hyperfine couplings of a paramagnetic defect, as ESR and ENDOR would see them", "host": "4H-SiC", "formula": "SiC", "defect": "Sc on a site of Si next to vanadium (V, which isn't a vacancy) on a site of Si", "symbol": "Sc_Si–V_Si", "charge": -1, "spin_S": "1/2", "lies_on": "the quasi-cubic site of Si and the quasi-cubic site of Si", "method": "Every coupling is calculated by DFT, and not measured, in the plane-wave PAW program VASP 6.6.1 (a patched build), with the tensors as in Szász, Hornos, Marsman and Gali (Phys. Rev. B 88, 075202). Each is under its method's name: the screened hybrid HSE06; DD-PBE0, an unscreened hybrid with a share of 1/ε∞ = 0.151 of exact exchange (with ε∞ from r²SCAN in our DFT code); the meta-GGA r²SCAN; or the GGA PBEsol. With less exact exchange a trapped carrier tends to spread further. The cell has 160 sites, on r²SCAN's lattice from our DFT code, with the Γ point alone, a cutoff of 400 eV and the PAW files C, Sc_sv, Si_GW and V_pv. The starting structure and the spin came from an earlier search over sites, shapes and spins, in r²SCAN and HSE06 in our DFT code. HSE06 relaxed it at that spin, aiming at forces under 0.05 eV/Å. Each method was then made self-consistent at that one structure and spin, from HSE06's orbitals. To show the one k-point's error, which is probably smaller in the hybrids, PBEsol was also run on a 2×2×2 Monkhorst–Pack mesh. The contact term includes VASP's perturbative term for the core's polarisation at C, Sc and V, which VASP finds with a GGA's potential in every method. It leaves out the frozen core's polarisation at Si. The calculation is scalar-relativistic, with no spin–orbit coupling, and so has no g shift and no orbital term. It has no vibrations either. Nuclear spins, moments and abundances are from EasySpin's table, after Stone (IAEA INDC(NDS)-0658 and 0650). For V the quadrupole moment is from Stone's later table (INDC(NDS)-0833).", "lab_check": "For transition-metal guests' own nuclei, the method missed its check against 28 measured couplings: HSE06's median error in a coupling's size was 39%, with 8 within 30%. DD-PBE0's was 39%, r²SCAN's 51% and PBEsol's 48%. Even the 16 d³ and d⁵ ions of V to Fe, which have little orbital moment, were all too small in size in HSE06, by 30 to 57%. The 5 d⁷ and d⁸ ions of Co, Ni and Cu, whose orbital term is left out, were all too large, by 15 to 216%. For nuclei other than transition-metal guests' own, the method passed its check against 73 measured couplings of 45 centres: HSE06's median error in a coupling's size was 7%, with 65 within 30%. DD-PBE0's was 7%, r²SCAN's 10% and PBEsol's 19%. HSE06's median error in 16 measured quadrupole couplings' sizes was 8%, and 58 of 71 centres had the point group of their source's model. Signs weren't checked, and many of the measured values were read from abstracts or from others' tables. Another 8 measured centres have no finished calculation.", "known_error": "In tests in HSE06 on a few centres, the largest coupling of the atom with the most spin changed by up to 7% in a cell twice as large (5 centres, in SiC, AlN, Si₃N₄ and HfO₂), by up to 3% with a higher cutoff and finer grids (9 centres), and by under 1% when relaxed further (10). In the first two of those tests, weaker couplings changed by up to 11% and 6%. All of those were at the Γ point. For five more centres in smaller cells of InGaZnO₄, In₂O₃ and ZnO, three of them at a mean-value point, the higher cutoff and finer grids changed none by over 4%. In narrower gaps the spin reaches further, and the errors are larger: for Se⁺ in Si, in PBEsol, 512 sites on a mesh changed the nearest Si's coupling by about 20%, and a weaker one by over a factor of two. Each PAW file was tested on a few small radicals or free ions, against all-electron X2C in PySCF in the same functional, with the coupling's operator by our own code. Each isotope below has VASP's error in a for the worst test with s-like spin, and for the worst with pure p or d spin, whose a comes from polarisation alone, where there was such a test. Those errors are percentages of the all-electron HSE06 value, and a positive one lies on the side away from zero. With p or d spin, much of r²SCAN's and PBEsol's difference from HSE06 in a is this error in the core's treatment, so b and the atoms' spins compare the functionals more fairly. The field gradients weren't tested in that way. Quadrupole couplings of B, Zn, Ga, Ge and In may be somewhat off. Searching 61 defects again, with three times the random moves, found a lower state at 7 of their 183 stable charges (4%).", "definitions": "Couplings are for H = S·A·I, with the state's whole spin S, and include the sign of the isotope's magnetic moment. The isotropic part a is the contact term. The axial part b is half of the dipolar principal value of largest size, so an axial tensor has a + 2b along its axis and a − b across it. At g = 2, 28.0 MHz splits a line by 1 mT. Vzz is the electric field gradient's principal value of largest size, and η is |Vxx − Vyy|/|Vzz|. In the methods other than HSE06, b and Vzz are from the principal values whose axes lie nearest to HSE06's. An atom's spin is the net spin, in electrons, of all the space that is nearer to it than to any other atom, so a vacancy's is shared among its neighbours. The parts by angular momentum are those within its PAW sphere, which misses much of a diffuse orbital and can take in some of a neighbour's. Places are in Å from the defect's middle. They and the axes are in the Cartesian frame of the primitive cell below. A small v is a vacancy.", "notes": ["Spin lies in the d shell of V. Except in high-spin d⁵ and octahedral d³, the missing orbital term can change its couplings by up to a factor of three, or even their sign."], "structure_in_HSE06": {"in_words": "One Sc lies on a 4-fold site of Si, with 4 C at 2.10 to 2.14 Å. One V lies on a 4-fold site of Si, with 4 C at 1.88 to 2.00 Å. Those two atoms are 3.09 Å apart.", "atoms_as_element_x_y_z_spin": ["Sc 0.78 1.33 -0.02 -0.01", "V -0.78 -1.33 0.02 1.02", "C 0.84 -0.68 -0.67 -0.04", "C -0.74 -3.20 -0.60 -0.01", "C -2.38 -0.35 -0.59 -0.01", "C -0.76 -1.29 2.02 -0.01", "C -0.95 2.37 -0.63 0.00", "C 2.52 2.36 -0.63 0.00", "C 0.79 1.37 2.12 0.00"]}, "spin_on_all_atoms_by_element": {"HSE06": {"C": -0.08, "Sc": -0.01, "Si": 0.06, "V": 1.02}, "DD-PBE0": {"C": -0.05, "Sc": -0.01, "Si": 0.07, "V": 0.98}, "r²SCAN": {"C": -0.06, "Sc": -0.01, "Si": 0.09, "V": 0.98}, "PBEsol": {"C": 0.0, "Sc": 0.0, "Si": 0.11, "V": 0.89}, "PBEsol on the mesh": {"C": 0.0, "Sc": 0.0, "Si": 0.1, "V": 0.9}}, "isotopes": {"⁵¹V": {"I": "7/2", "γ/2π_MHz/T": 11.213, "Q_barn": -0.052, "natural_abundance_percent": 99.75, "tests_on_radicals": {"with pure d spin": {"all_electron_a_in_HSE06_MHz": -278, "VASP's_error_percent": {"HSE06": 1, "PBEsol": 5}}}}, "⁴⁵Sc": {"I": "7/2", "γ/2π_MHz/T": 10.359, "Q_barn": -0.22, "natural_abundance_percent": 100.0, "tests_on_radicals": {"with pure d spin": {"all_electron_a_in_HSE06_MHz": -230, "VASP's_error_percent": {"HSE06": 3, "r²SCAN": -24, "PBEsol": 4}}, "with s-like spin": {"all_electron_a_in_HSE06_MHz": 1569, "VASP's_error_percent": {"HSE06": -4, "r²SCAN": 1, "PBEsol": -4}}, "VASP's_error_in_b_in_HSE06_percent": 13}}, "²⁹Si": {"I": "1/2", "γ/2π_MHz/T": -8.465, "natural_abundance_percent": 4.6832, "tests_on_radicals": {"with s-like spin": {"all_electron_a_in_HSE06_MHz": -416, "VASP's_error_percent": {"HSE06": 1, "r²SCAN": -5, "PBEsol": 2}}, "with pure p spin": {"all_electron_a_in_HSE06_MHz": -145, "VASP's_error_percent": {"HSE06": 3, "r²SCAN": -15, "PBEsol": 8}}, "VASP's_error_in_b_in_HSE06_percent": -1}}, "¹³C": {"I": "1/2", "γ/2π_MHz/T": 10.708, "natural_abundance_percent": 1.07, "tests_on_radicals": {"with s-like spin": {"all_electron_a_in_HSE06_MHz": 288, "VASP's_error_percent": {"HSE06": 1, "r²SCAN": 9, "PBEsol": 5}}, "with pure p spin": {"all_electron_a_in_HSE06_MHz": 83.2, "VASP's_error_percent": {"HSE06": 5, "r²SCAN": 40, "PBEsol": 19}}, "VASP's_error_in_b_in_HSE06_percent": 3}}}, "about_the_shells": "No symmetry was imposed on the runs. The approximate point group has those of the crystal's operations that keep the nearby atoms within 0.07 Å (0.2 Å in a flexible network, if its bonds match), and the main spins and their couplings within 15%, in HSE06 or on a mesh if one was run. Spins and tensors are averaged over it, since the supercell and its k-point often have less symmetry than the defect. Where they split like nuclei by more than that, the group found is too low. A shell is the nuclei of one element that lie about as far from the defect's middle and whose principal values match within about 5% of the largest, by symmetry or by chance. Its values are their mean, and its place, neighbours and axis are those of one of them. Only the defect's own atoms, those with the most spin and the most strongly coupled are given, and none that lies nearly as close to the defect's image in the next cell. The values are for one frozen structure, whose spin can be gathered on fewer atoms than ESR finds. A real centre that hops or tunnels between like distortions shows their average, and one on another of the host's sites may differ.", "approximate_point_group": "C1", "shells": [{"nucleus": "⁵¹V", "count": 1, "role": "the defect's own and the one with the most spin in HSE06", "place_Å": "-0.78 -1.33 0.02", "neighbours": "4 C at 1.88 to 2.00 Å", "spin_on_each_atom": {"HSE06": 1.024, "DD-PBE0": 0.985, "r²SCAN": 0.981, "PBEsol": 0.89, "PBEsol on the mesh": 0.904}, "spin_in_its_sphere_in_HSE06": {"s": 0.009, "p": 0.001, "d": 0.997}, "isotropic_a_MHz": {"HSE06": -66.0, "DD-PBE0": -63.5, "PBEsol": -59.4, "PBEsol on the mesh": -60.4}, "core's_part_of_a_in_HSE06_MHz": -252, "axial_b_MHz": {"HSE06": -91.8, "DD-PBE0": -88.5, "r²SCAN": -79.0, "PBEsol": -78.7, "PBEsol on the mesh": -80.3}, "principal_values_in_HSE06_MHz": [-250, 32.7, 18.9], "axis_of_b_in_HSE06": "0.72 -0.45 -0.52", "quadrupole_coupling_eQVzz/h_MHz": {"HSE06": -5.59, "DD-PBE0": -5.19, "r²SCAN": -4.62, "PBEsol": -4.27, "PBEsol on the mesh": -4.3}, "η_in_HSE06": 0.42}, {"nucleus": "⁴⁵Sc", "count": 1, "role": "the defect's own", "place_Å": "0.78 1.33 -0.02", "from_the_nearest_atom_with_the_most_spin_Å": 3.09, "neighbours": "4 C at 2.10 to 2.14 Å", "spin_on_each_atom": {"HSE06": -0.007, "DD-PBE0": -0.006, "r²SCAN": -0.007, "PBEsol": -0.001, "PBEsol on the mesh": -0.002}, "spin_in_its_sphere_in_HSE06": {"s": -0.001, "p": -0.002, "d": -0.008}, "isotropic_a_MHz": {"HSE06": -13.6, "DD-PBE0": -12.7, "r²SCAN": -16.7, "PBEsol": -10.3, "PBEsol on the mesh": -11.4}, "core's_part_of_a_in_HSE06_MHz": 1.0, "axial_b_MHz": {"HSE06": -1.84, "DD-PBE0": -1.73, "r²SCAN": -2.08, "PBEsol": -1.64, "PBEsol on the mesh": -1.57}, "principal_values_in_HSE06_MHz": [-17.3, -12.5, -11.0], "axis_of_b_in_HSE06": "-0.49 0.76 0.43", "quadrupole_coupling_eQVzz/h_MHz": {"HSE06": -7.8, "DD-PBE0": -7.6, "r²SCAN": -7.21, "PBEsol": -7.19, "PBEsol on the mesh": -7.87}, "η_in_HSE06": 0.32}, {"nucleus": "²⁹Si", "count": 1, "place_Å": "0.79 -0.46 -2.49", "from_the_nearest_atom_with_the_most_spin_Å": 3.09, "neighbours": "4 C at 1.83 to 1.91 Å", "spin_on_each_atom": {"HSE06": 0.006, "DD-PBE0": 0.007, "r²SCAN": 0.008, "PBEsol": 0.009, "PBEsol on the mesh": 0.009}, "spin_in_its_sphere_in_HSE06": {"s": 0.004, "p": 0.005, "d": -0.001}, "isotropic_a_MHz": {"HSE06": -32.3, "DD-PBE0": -35.8, "r²SCAN": -40.7, "PBEsol": -46.2, "PBEsol on the mesh": -42.2}, "axial_b_MHz": {"HSE06": -1.71, "DD-PBE0": -1.71, "r²SCAN": -1.71, "PBEsol": -1.55, "PBEsol on the mesh": -1.72}, "principal_values_in_HSE06_MHz": [-35.8, -30.8, -30.4], "axis_of_b_in_HSE06": "-0.16 -0.12 0.98"}, {"nucleus": "¹³C", "count": 1, "place_Å": "0.84 -0.68 -0.67", "from_the_nearest_atom_with_the_most_spin_Å": 1.88, "neighbours": "2 Si at 1.82 to 1.83 Å, 1 V at 1.88 Å and 1 Sc at 2.12 Å", "spin_on_each_atom": {"HSE06": -0.037, "DD-PBE0": -0.03, "r²SCAN": -0.035, "PBEsol": -0.017, "PBEsol on the mesh": -0.018}, "spin_in_its_sphere_in_HSE06": {"s": -0.004, "p": -0.031}, "isotropic_a_MHz": {"HSE06": -25.5, "DD-PBE0": -22.5, "r²SCAN": -23.2, "PBEsol": -19.0, "PBEsol on the mesh": -19.3}, "core's_part_of_a_in_HSE06_MHz": 6.01, "axial_b_MHz": {"HSE06": -4.13, "DD-PBE0": -3.97, "r²SCAN": -4.71, "PBEsol": -3.55, "PBEsol on the mesh": -3.54}, "principal_values_in_HSE06_MHz": [-33.7, -21.8, -20.9], "axis_of_b_in_HSE06": "0.00 0.95 0.31"}, {"nucleus": "²⁹Si", "count": 1, "place_Å": "2.36 -1.35 0.07", "from_the_nearest_atom_with_the_most_spin_Å": 3.14, "neighbours": "4 C at 1.82 to 1.89 Å", "spin_on_each_atom": {"HSE06": 0.009, "DD-PBE0": 0.01, "r²SCAN": 0.012, "PBEsol": 0.014, "PBEsol on the mesh": 0.012}, "spin_in_its_sphere_in_HSE06": {"s": 0.003, "p": 0.006, "d": -0.001}, "isotropic_a_MHz": {"HSE06": -29.4, "DD-PBE0": -32.8, "r²SCAN": -38.5, "PBEsol": -44.6, "PBEsol on the mesh": -40.3}, "axial_b_MHz": {"HSE06": -2.03, "DD-PBE0": -2.15, "r²SCAN": -2.27, "PBEsol": -2.46, "PBEsol on the mesh": -2.36}, "principal_values_in_HSE06_MHz": [-33.4, -27.5, -27.1], "axis_of_b_in_HSE06": "0.87 -0.44 0.22"}, {"nucleus": "²⁹Si", "count": 2, "place_Å": "-0.75 -3.10 -2.46", "from_the_nearest_atom_with_the_most_spin_Å": 3.05, "neighbours": "4 C at 1.87 to 1.90 Å", "spin_on_each_atom": {"HSE06": 0.008, "DD-PBE0": 0.008, "r²SCAN": 0.01, "PBEsol": 0.011, "PBEsol on the mesh": 0.01}, "spin_in_its_sphere_in_HSE06": {"s": 0.003, "p": 0.004}, "isotropic_a_MHz": {"HSE06": -28.9, "DD-PBE0": -32.0, "r²SCAN": -36.1, "PBEsol": -42.0, "PBEsol on the mesh": -34.9}, "axial_b_MHz": {"HSE06": -1.56, "DD-PBE0": -1.58, "r²SCAN": -1.62, "PBEsol": -1.56, "PBEsol on the mesh": -1.65}, "principal_values_in_HSE06_MHz": [-32.0, -27.5, -27.1], "axis_of_b_in_HSE06": "0.03 0.15 0.99"}, {"nucleus": "²⁹Si", "count": 2, "place_Å": "-3.85 -1.30 0.06", "from_the_nearest_atom_with_the_most_spin_Å": 3.07, "neighbours": "4 C at 1.86 to 1.89 Å", "spin_on_each_atom": {"HSE06": 0.008, "DD-PBE0": 0.008, "r²SCAN": 0.01, "PBEsol": 0.011, "PBEsol on the mesh": 0.01}, "spin_in_its_sphere_in_HSE06": {"s": 0.003, "p": 0.004}, "isotropic_a_MHz": {"HSE06": -24.6, "DD-PBE0": -27.0, "r²SCAN": -30.8, "PBEsol": -34.6}, "axial_b_MHz": {"HSE06": -1.61, "DD-PBE0": -1.64, "r²SCAN": -1.7, "PBEsol": -1.7, "PBEsol on the mesh": -1.65}, "principal_values_in_HSE06_MHz": [-27.8, -23.2, -22.8], "axis_of_b_in_HSE06": "0.85 0.37 -0.38"}, {"nucleus": "²⁹Si", "count": 1, "place_Å": "-2.34 1.40 0.05", "from_the_nearest_atom_with_the_most_spin_Å": 3.15, "neighbours": "4 C at 1.83 to 1.90 Å", "spin_on_each_atom": {"HSE06": 0.006, "DD-PBE0": 0.007, "r²SCAN": 0.008, "PBEsol": 0.01, "PBEsol on the mesh": 0.008}, "spin_in_its_sphere_in_HSE06": {"s": 0.003, "p": 0.003, "d": -0.001}, "isotropic_a_MHz": {"PBEsol": -40.9, "PBEsol on the mesh": -28.7}, "axial_b_MHz": {"HSE06": -1.34, "DD-PBE0": -1.38, "r²SCAN": -1.43, "PBEsol": -1.47, "PBEsol on the mesh": -1.55}, "principal_values_in_HSE06_MHz": [-27.0, -23.2, -22.7], "axis_of_b_in_HSE06": "-0.14 0.92 0.36"}], "agreement_between_methods": {"about": "Each is against HSE06. The overlap is 1 − Σ|s − s′|/Σ(|s| + |s′|) over all atoms, and is 1 where their spins are the same. The counts and the mean are over the shells above that have a principal value of 5 MHz or more in HSE06, and the mean is of the changes' sizes, in the principal value whose axis lies nearest to that of HSE06's largest.", "DD-PBE0": {"overlap_of_the_atoms'_spins": 0.97, "shells_with_the_same_sign_of_a": "8 of 8", "same_strongest_shell": true, "mean_change_in_the_largest_principal_value_percent": 9}, "r²SCAN": {"overlap_of_the_atoms'_spins": 0.96, "shells_with_the_same_sign_of_a": "8 of 8", "same_strongest_shell": true, "mean_change_in_the_largest_principal_value_percent": 23}, "PBEsol": {"overlap_of_the_atoms'_spins": 0.88, "shells_with_the_same_sign_of_a": "8 of 8", "same_strongest_shell": true, "mean_change_in_the_largest_principal_value_percent": 35}}, "host_crystal": {"space_group": "P6_3mc", "primitive_cell_Å": ["3.0779 0.0000 0.0000", "-1.5390 2.6655 0.0000", "0.0000 0.0000 10.0772"], "supercell_matrix": [[0, 4, 0], [2, -1, -1], [-5, -2, 0]], "nearest_image_Å": 12.3}, "run_times": ["a rough start in PBEsol or PBEsol+U, an HSE06 relaxation, and the couplings in HSE06 and then in the three other methods, and in PBEsol on a mesh, in VASP (160 atoms): 5,925 s on 16 vCPUs (AMD EPYC)."]}